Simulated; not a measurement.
{"series": "Exchange of hydroxide, oxide or water for C₂H₄O₂, to give Zr(IV) with n × acetate, at a net charge of 0", "what_changes": "the number of ligands, n", "about": "These values are gathered from the members' own records, and the series may have further members that aren't given here. A pair of members is compared in the methods that have both. The methods disagree on it if two put it in opposite orders, each by more than any stated margin, and it's otherwise too close to tell if one is within that margin. Signs are counted likewise. A percentage is null where the mean size is within the margin. Agreement between methods doesn't show that they're right.", "quantities": [{"quantity": "log₁₀ K of exchange, with 12 outer waters", "methods_and_checks": ["Single points in def2-TZVPD and SMD water, with any CCSD(T) in a local approximation (DLPNO) and near its basis limit, on B3LYP-D4's structures and vibrations of the lowest forms that a learned potential proposed, at 25 °C. Any CCSD(T) has ωB97M-V's outer waters. All methods share their arrangements, which scatter by about 6 kJ/mol a solute, so small differences between members may be chance. We found too few measured constants of this sort to check it. As a rough guide, this is the check of our binding constants. Against 553 binding constants that were measured, or follow from measured constants, ωB97M-V's values with 12 outer waters were 2.5 powers of ten off on average (50% of their mean size), with a mean error of +1.8."], "members": [{"member": "n = 1", "note": "[Zr(OH)₄(H₂O)₂] + C₂H₄O₂ ⇌ [Zr(C₂H₃O₂)(OH)₃(H₂O)₂] + H₂O.", "ωB97M-V": 4.7, "PBE0-D3(BJ)": 4.6, "r²SCAN-D4": 3.7, "CCSD(T)": 4.5}, {"member": "n = 2", "note": "[Zr(C₂H₃O₂)(OH)₃(H₂O)₂] + C₂H₄O₂ ⇌ [Zr(C₂H₃O₂)₂(OH)₂(H₂O)] + 2 H₂O.", "ωB97M-V": 2.7, "PBE0-D3(BJ)": 1.6, "r²SCAN-D4": 1.9, "CCSD(T)": 3.7}], "agreement": {"margin": 0.5, "all methods": {"on_each_member's_sign": {"agree": 2, "disagree": 0}, "on_each_pair's_order": {"agree": 1, "disagree": 0}}, "PBE0-D3(BJ) against ωB97M-V": {"on_each_member's_sign": {"agree": 2, "disagree": 0}, "on_each_pair's_order": {"agree": 1, "disagree": 0}, "mean_difference": -0.6, "mean_absolute_difference_as_percent_of_the_mean_size": 16.2, "mean_absolute_difference_in_changes_between_members_as_percent_of_their_mean_size": 50.0}, "r²SCAN-D4 against ωB97M-V": {"on_each_member's_sign": {"agree": 2, "disagree": 0}, "on_each_pair's_order": {"agree": 1, "disagree": 0}, "mean_difference": -0.9, "mean_absolute_difference_as_percent_of_the_mean_size": 24.3, "mean_absolute_difference_in_changes_between_members_as_percent_of_their_mean_size": 10.0}, "CCSD(T) against ωB97M-V": {"on_each_member's_sign": {"agree": 2, "disagree": 0}, "on_each_pair's_order": {"agree": 1, "disagree": 0}, "mean_difference": 0.4, "mean_absolute_difference_as_percent_of_the_mean_size": 16.2, "mean_absolute_difference_in_changes_between_members_as_percent_of_their_mean_size": 60.0}}}, {"quantity": "log₁₀ K of exchange, with no outer waters", "methods_and_checks": ["Single points in def2-TZVPD and SMD water, with any CCSD(T) in a local approximation (DLPNO) and near its basis limit, on B3LYP-D4's structures and vibrations of the lowest forms that a learned potential proposed, at 25 °C. Each species' form was chosen by ωB97M-V, allowing for outer waters, and so needn't be its lowest without them, or in another method. We found too few measured constants of this sort to check it. As a rough guide, this is the check of our binding constants. Against 553 binding constants that were measured, or follow from measured constants, ωB97M-V's values with no outer waters were 9.3 powers of ten off on average (185% of their mean size), with a mean error of +9.3."], "members": [{"member": "n = 1", "note": "[Zr(OH)₄(H₂O)₂] + C₂H₄O₂ ⇌ [Zr(C₂H₃O₂)(OH)₃(H₂O)₂] + H₂O.", "ωB97M-V": 4.7, "PBE0-D3(BJ)": 5.5, "r²SCAN-D4": 5.4, "LC-ωPBE-D3(BJ)": 5.2, "CCSD(T)": 4.6}, {"member": "n = 2", "note": "[Zr(C₂H₃O₂)(OH)₃(H₂O)₂] + C₂H₄O₂ ⇌ [Zr(C₂H₃O₂)₂(OH)₂(H₂O)] + 2 H₂O.", "ωB97M-V": 4.4, "PBE0-D3(BJ)": 3.1, "r²SCAN-D4": 3.4, "LC-ωPBE-D3(BJ)": 4.2, "CCSD(T)": 5.5}], "agreement": {"margin": 0.5, "all methods": {"on_each_member's_sign": {"agree": 2, "disagree": 0}, "on_each_pair's_order": {"agree": 0, "disagree": 1}}, "PBE0-D3(BJ) against ωB97M-V": {"on_each_member's_sign": {"agree": 2, "disagree": 0}, "on_each_pair's_order": {"agree": 0, "disagree": 0, "too_close_to_tell": 1}, "mean_difference": -0.25, "mean_absolute_difference_as_percent_of_the_mean_size": 23.1, "mean_absolute_difference_in_changes_between_members_as_percent_of_their_mean_size": null}, "r²SCAN-D4 against ωB97M-V": {"on_each_member's_sign": {"agree": 2, "disagree": 0}, "on_each_pair's_order": {"agree": 0, "disagree": 0, "too_close_to_tell": 1}, "mean_difference": -0.15, "mean_absolute_difference_as_percent_of_the_mean_size": 18.7, "mean_absolute_difference_in_changes_between_members_as_percent_of_their_mean_size": null}, "LC-ωPBE-D3(BJ) against ωB97M-V": {"on_each_member's_sign": {"agree": 2, "disagree": 0}, "on_each_pair's_order": {"agree": 0, "disagree": 0, "too_close_to_tell": 1}, "mean_difference": 0.15, "mean_absolute_difference_as_percent_of_the_mean_size": 7.7, "mean_absolute_difference_in_changes_between_members_as_percent_of_their_mean_size": null}, "CCSD(T) against ωB97M-V": {"on_each_member's_sign": {"agree": 2, "disagree": 0}, "on_each_pair's_order": {"agree": 0, "disagree": 0, "too_close_to_tell": 1}, "mean_difference": 0.5, "mean_absolute_difference_as_percent_of_the_mean_size": 13.2, "mean_absolute_difference_in_changes_between_members_as_percent_of_their_mean_size": null}}}, {"quantity": "the product's shortest bond from the centre to that ligand, in Å", "methods_and_checks": ["B3LYP-D4 in C-PCM water, with no outer waters. Each species' form was chosen by ωB97M-V, allowing for outer waters, and so needn't be its lowest without them, or in another method."], "members": [{"member": "n = 1", "note": "In [Zr(C₂H₃O₂)(OH)₃(H₂O)₂].", "B3LYP-D4": 2.159}, {"member": "n = 2", "note": "In [Zr(C₂H₃O₂)₂(OH)₂(H₂O)].", "B3LYP-D4": 2.258}]}]}